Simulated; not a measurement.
{"formula": "Li2TlCrF8", "space_group": "Cmmm", "property": "relaxed structure and formation energy", "method": {"name": "r²SCAN+U (U = 1 eV on Cr)", "program": "our DFT code", "known_error": "On oxides and halides with a U in our tests, it missed measured formation enthalpies by 0.03 eV per atom and volumes by 1% on average. Its competing phases and elements may have used any of our builds. Put on one zero, their energies agreed within 0.13 meV per atom in nine of ten, but about one magnetic run in fifty ended in another state."}, "notes": ["A learned potential took the relaxation's first steps, and DFT finished it. No distortion of lower symmetry was looked for, except any that an order of spins or orbitals brings, so the crystal may be unstable against one.", "The values with spin–orbit coupling rest on a further run, with no atom moved and the spins started along c. All the others leave it out. In our tests on six compounds, our DFT code and VASP differed by 0.01 eV per atom on average in the coupling's effect on the formation energy.", "The hull is built from a list of measured and predicted phases of these elements, in the same method. Most of those were relaxed by a learned potential and then loosely by DFT, which in a few left the potential's cell as it was.", "The energies of the metals with a U, and of O₂, F₂ and Cl₂, each have a shift that is fitted to measured formation enthalpies.", "In our tests on fluorides of Cr and Co, the method favoured the metal's higher valence by about 0.2 eV per metal atom, which bears on the energy above the hull.", "A label such as F1 counts that element's sites, in the structure's order.", "The formation energy is relative to bcc Li, hcp Tl, Cr's fitted energy and F₂'s fitted energy.", "Our list of phases has no other structure of this formula, so none was compared.", "In our tests on five chlorides and bromides, the gap in r²SCAN with a U was up to 1.5 eV too narrow. We have tested no fluoride, whose gap may be several eV too narrow.", "r²SCAN+U can choose the wrong magnetic order, or give one to a crystal that really has none."], "caution": "Some of these results are doubtful; see the notes after them.", "structure": {"cell": {"a": 6.549, "b": 6.542, "c": 6.555}, "sites": [["Li", "4k", 0, 0, 0.2809], ["Tl", "2b", 0.5, 0, 0], ["Cr", "2c", 0.5, 0, 0.5], ["F", "4g", 0.1858, 0, 0], ["F", "4h", 0.2111, 0, 0.5], ["F", "8n", 0, 0.3018, 0.2814]], "relaxed_in": "r²SCAN+U (U = 1 eV on Cr)", "before_relaxation": {"source": "a calculated one from the Alexandria database", "space_group": "Cmmm", "cell": {"a": 6.663, "b": 6.752, "c": 6.642}, "sites": [["Li", "4k", 0, 0, 0.2782], ["Tl", "2b", 0.5, 0, 0], ["Cr", "2c", 0.5, 0, 0.5], ["F", "4g", 0.1862, 0, 0], ["F", "4h", 0.2107, 0, 0.5], ["F", "8n", 0, 0.3037, 0.28]]}}, "values": {"formation_energy_eV_per_atom": -2.743, "energy_above_hull_meV_per_atom": 31, "band_gap_eV": 1.93, "gap_is_direct": false, "least_direct_gap_eV": 2.17, "density_g_per_cm3": 4.99, "volume_Å3_per_atom": 11.7, "magnetic_order": "ferromagnetic", "kind_of_order_is_decided_in_this_method": false, "net_moment_μB_per_formula_unit": 3.0, "formation_energy_with_spin_orbit_eV_per_atom": -2.732, "band_gap_with_spin_orbit_eV": 1.94, "dimensions_of_bonding": 3, "is_polar": false, "nearest_neighbours_Å": {"Cr–F": 1.89, "Li–F": 1.97, "Tl–F": 2.06}, "neighbours": {"Li": "6 F (2 at 1.97, 2 at 1.99 and 2 at 2.21 Å) [LiF₆ octahedron, uneven bonds, angles 67 to 103°]", "Tl": "6 F (2 at 2.06 and 4 at 2.25 Å) [TlF₆ octahedron, angles 70 to 110°]", "Cr": "6 F (2 at 1.89 and 4 at 1.93 Å) [CrF₆ octahedron, angles 84 to 96°]", "F1": "1 Tl at 2.06 Å and 2 Li at 2.21 Å", "F2": "1 Cr at 1.89 Å and 2 Li at 1.99 Å", "F3": "1 Cr at 1.93 Å, 1 Li at 1.97 Å and 1 Tl at 2.25 Å"}, "shortest_distances_of_other_pairs_Å": {"Li–Li": 2.87, "Tl–Cr": 3.28, "Li–Cr": 3.57, "Li–Tl": 3.75}, "lowest_mixture_of_other_formulas": [{"formula": "LiCrF4", "space_group": "P2_1/c", "share_of_atoms": 0.5, "formation_energy_eV_per_atom": -3.106, "structure_is_by_analogy": true}, {"formula": "LiTlF4", "space_group": "I4_1/a", "share_of_atoms": 0.5, "formation_energy_eV_per_atom": -2.443, "structure_is_from": "OQMD"}], "energy_above_that_mixture_meV_per_atom": 31}, "notes_on_the_results": {"notes": ["Another state ties with parallel spins, which are shown by convention.", "The lowest orders that were compared lie within 1 meV per magnetic atom of each other, so in this method the crystal would order only below about 10 K, if at all, unless other pairs of spins couple more strongly.", "Through its 6 F, Li shares edges with 2 Li, and corners with 4 Tl and 4 Cr. Through its 6 F, Tl shares edges with 2 Cr, and corners with 8 Li. Through its 6 F, Cr shares edges with 2 Tl, and corners with 8 Li.", "The relaxed crystal is itself among the listed phases, one from Alexandria.", "The magnetic order is undecided, since the lowest states are too close to rank with confidence.", "The gap depends on the order: in r²SCAN+U and on the same k-points, another state, with opposed spins and no net moment, has a gap that is 0.13 eV wider.", "Occupations of the d shells' natural orbitals, out of 1 for each spin, with U = 1 eV on Cr: Cr, majority 0.98, 0.97 × 2, 0.25, 0.23 and minority 0.21, 0.18, 0.09 × 2, 0.07.", "The band gap runs from the top of the valence bands at the zone-boundary point k = (1, 0, 0) in the majority spin to the bottom of the conduction bands at Γ in the other. The least direct gap within one spin lies at Γ. Here k is in the reciprocal axes of the conventional cell."]}, "run_times": {"relaxation_and_ground_state": ["The learned potential PET-OMat, first guess at the structure, which DFT may not use (12 atoms): 10 s on 4 vCPUs (AMD EPYC).", "Our DFT code, r²SCAN+U single point, 10 runs: from 8 s (12 atoms, 72 k-points, spin-polarised) to 33 s (12 atoms, 256 k-points, spin-polarised) on 4 vCPUs (Intel Xeon), summing to 3.1 min.", "Our DFT code, r²SCAN+U single point (24 atoms, 128 k-points, spin-polarised): 22 s on 16 vCPUs (Intel Xeon).", "Our DFT code, r²SCAN+U relaxation (12 atoms, 72 k-points, spin-polarised, 7 steps): 18 s on 16 vCPUs (Intel Xeon).", "Our DFT code, r²SCAN+U single point with band energies, 2 runs (12 atoms, 256 k-points, spin-polarised): 10 s (bands at 16 k-points) and 16 s (bands at 101 k-points) on 16 vCPUs (Intel Xeon).", "Our DFT code, r²SCAN+U single point with band energies (12 atoms, 36 k-points, bands at 14 k-points, spin-polarised): 12 s on 4 vCPUs (Intel Xeon).", "Our DFT code, r²SCAN+U+SOC single point with band energies (12 atoms, 36 k-points, bands at 14 k-points): 9 s on 16 vCPUs (AMD EPYC).", "Together these used 34 vCPU-minutes."]}}